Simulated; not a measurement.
{"formula": "Ca2Au2Sn", "space_group": "C2/c", "property": "Bader charges", "method": {"name": "r²SCAN, with Bader's analysis of the density", "program": "our DFT code", "known_error": "In our tests on over 100 crystals, our DFT code's and VASP's mean charges of an element differed by 0.01 e in the median, and by about 0.3 e at most, in perchlorates, where our DFT code's match a calculation with all the electrons."}, "notes": ["A Bader charge is not an oxidation state: in a salt it's usually smaller, and in an alloy it also counts how the atoms share the space.", "Our own script averages the atoms' charges, and gives any maximum of the density on a bond between two like atoms of a non-metal or metalloid to those atoms.", "Electrons between the atoms, as in an electride, count as an atom's unless the density has a maximum there.", "The values leave out spin–orbit coupling."], "structure": {"cell": {"a": 10.413, "b": 5.787, "c": 8.358, "beta": 105.79}, "sites": [["Ca", "8f", 0.1528, 0.1458, 0.1509], ["Au", "8f", 0.1352, 0.3696, 0.4905], ["Sn", "4e", 0, 0.6896, 0.25]], "relaxed_in": "r²SCAN", "starting_structure": "a calculated one from the Alexandria database"}, "values": {"mean_charges_e": {"Ca": 1.41, "Au": -1.14, "Sn": -0.53}, "mean_basin_volumes_Å3": {"Ca": 14.5, "Au": 30.0, "Sn": 32.1}}, "ground_state": {"method": "r²SCAN", "program": "our DFT code", "energy_above_hull_meV_per_atom": 30, "magnetic_order": "none"}, "run_times": {"this_property": ["Our DFT code, r²SCAN single point with Bader charges (10 atoms, 405 k-points): 9 s on 16 vCPUs (AMD EPYC)."]}}